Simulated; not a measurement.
{"formula": "TiMo3N4", "space_group": "Pm-3m", "property": "barrier to an atom's migration", "of": {"atom": "N", "mechanism": "vacancy", "path": "the easiest"}, "method": {"name": "a search for hops in the learned potential PET-OMat, which gave no path to be calculated in r²SCAN", "program": "UPET 0.3.1 and ASE 3.30", "known_error": "Nonmetals' vacancies in metals weren't tested against measurements, but plain r²SCAN missed 15 measured barriers of other vacancies by 0.12 eV on average; none of those tests was on a magnet."}, "notes": ["Within one search, any second potential only recalculates the energies, with no atom moved, and its figures aren't given here."], "caution": "Some of these results are doubtful; see the notes after them.", "values": {"barrier_eV": null}, "structure": {"cell": {"a": 4.32}, "sites": [["Ti", "1a", 0, 0, 0], ["Mo", "3c", 0, 0.5, 0.5], ["N", "1b", 0.5, 0.5, 0.5], ["N", "3d", 0.5, 0, 0]], "relaxed_in": "r²SCAN", "starting_structure": "an ordered model of a disordered alloy, made by putting other elements into a structure from the Materials Project or the Crystallography Open Database and relaxing it with the learned potential PET-OMat"}, "ground_state": {"method": "r²SCAN", "program": "dft", "energy_above_hull_meV_per_atom": 311, "magnetic_order": "ferrimagnetic"}, "notes_on_the_results": {"notes": ["No barrier is given, since the perfect crystal is unstable in the learned potential PET-OMat: relaxed from small random shifts, its atoms end up to 0.3 Å from their sites, and its energy falls by 156 meV per atom, which is too far for the search to follow hops between those sites. That rests on structures that the potential relaxed and DFT didn't.", "The remaining notes are on the crystal's structure and ground state.", "Only some starts reach its moments, and DFT often gives such a metal moments that the real one lacks, so this one's may not be real."]}, "run_times": {"this_property": ["The learned potential PET-OMat, relaxations and nudged elastic bands for a vacancy's hops, unfinished (63 atoms): 12 s on 16 vCPUs (Intel Xeon)."]}}